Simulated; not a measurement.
{"formula": "Rb2ZnPd3F12", "space_group": "C2/m", "property": "relaxed structure and formation energy", "method": {"name": "r²SCAN", "program": "dft", "known_error": "On oxides and halides in our tests, it missed measured formation enthalpies by 0.07 eV per atom and volumes by 1% on average. Its competing phases and elements may have used any of our builds. Put on one zero, their energies agreed within 0.13 meV per atom in nine of ten, but about one magnetic run in fifty ended in another state."}, "notes": ["A learned potential took the relaxation's first steps, and DFT finished it. No distortion of lower symmetry was looked for, except any that an order of spins or orbitals brings, so the crystal may be unstable against one.", "The hull is built from a list of measured and predicted phases of these elements, in the same method. Most of those were relaxed by a learned potential and then loosely by DFT, which in a few left the potential's cell as it was.", "In our tests the cohesive energies of 22 transition metals missed by 0.4 eV per atom on average, and a compound carries its elements' errors in proportion.", "A label such as Pd1 counts that element's sites, in the structure's order.", "The formation energy is relative to bcc Rb, hcp Zn, fcc Pd (ferromagnetic in r²SCAN, unlike the real metal; the moments lower that metal by about 10 meV per Pd atom) and F₂ molecules.", "Our list of phases has no other structure of this formula, so none was compared.", "Without a U, r²SCAN can turn an insulating oxide or halide with moments into a metal.", "r²SCAN can give a metal moments that are too large, or that the real one lacks, and can choose the wrong order."], "caution": "Some of these results are doubtful; see the notes after them.", "values": {"formation_energy_eV_per_atom": -2.022, "energy_above_hull_meV_per_atom": 51, "cohesive_energy_eV_per_atom": 3.46, "band_gap_eV": 0.0, "states_at_fermi_level_per_eV_per_atom": 0.06, "unenhanced_sommerfeld_coefficient_mJ_per_K2_per_mol_of_atoms": 0.13, "density_g_per_cm3": 4.34, "volume_Å3_per_atom": 16.64, "magnetic_order": "antiferromagnetic", "kind_of_order_is_decided_in_this_method": false, "net_moment_μB_per_formula_unit": 0.0, "dimensions_of_bonding": 3, "is_polar": false, "nearest_neighbours_Å": {"Pd–F": 1.93, "Zn–F": 1.98, "Rb–F": 3.01}, "neighbours": {"Rb": "9 F at 3.01 to 3.52 Å [4 more F at 3.80 to 3.86 Å]", "Zn": "6 F (4 at 1.98 and 2 at 2.03 Å) [ZnF₆ octahedron, angles 84 to 96°]", "Pd1": "6 F (2 at 1.93 and 4 at 2.07 Å) [PdF₆ octahedron, angles 85 to 95°]", "Pd2": "6 F (4 at 2.04 and 2 at 2.15 Å) [PdF₆ octahedron, angles 82 to 98°]", "F1 and F3": "1 Pd at 1.93 to 2.04 Å, 1 Zn at 1.98 to 2.03 Å (Pd–F–Zn 133 to 141°) and 1 Rb at 3.01 to 3.11 Å", "F2 and F4": "2 Pd at 2.04 to 2.15 Å (132 to 133° apart) and 2 Rb at 3.23 to 3.52 Å"}, "shortest_distances_of_other_pairs_Å": {"Zn–Pd": 3.69, "Pd–Pd": 3.73, "Rb–Pd": 4.0}, "lowest_mixture_of_other_formulas": [{"formula": "Rb2PdF6", "space_group": "Fm-3m", "share_of_atoms": 0.5, "formation_energy_eV_per_atom": -2.34, "structure_is_from": "the Materials Project"}, {"formula": "PdF2", "space_group": "Pa-3", "share_of_atoms": 0.333, "formation_energy_eV_per_atom": -1.412, "structure_is_from": "the Materials Project"}, {"formula": "ZnF2", "space_group": "P4_2/mnm", "share_of_atoms": 0.167, "formation_energy_eV_per_atom": -2.591, "structure_is_from": "the Materials Project"}], "energy_above_that_mixture_meV_per_atom": 51}, "structure": {"cell": {"a": 12.749, "b": 7.453, "c": 7.452, "beta": 122.21}, "sites": [["Rb", "4i", 0.3473, 0, 0.6305], ["Zn", "2a", 0, 0, 0], ["Pd", "2c", 0, 0, 0.5], ["Pd", "4e", 0.25, 0.25, 0], ["F", "4i", 0.0618, 0, 0.3137], ["F", "4i", 0.326, 0, 0.0694], ["F", "8j", 0.1242, 0.1941, 0.0825], ["F", "8j", 0.1329, 0.1957, 0.6655]], "relaxed_in": "r²SCAN", "before_relaxation": {"source": "a calculated one from the Alexandria database", "space_group": "R-3m", "cell": {"a": 7.895, "c": 17.845}, "sites": [["Rb", "6c", 0, 0, 0.3474], ["Zn", "3a", 0, 0, 0], ["Pd", "9d", 0.5, 0, 0.5], ["F", "18h", 0.1237, 0.8763, 0.1931], ["F", "18h", 0.1305, 0.8695, 0.943]]}}, "notes_on_the_results": {"notes": ["The states at the Fermi level are averaged over about 0.1 eV. Its bands overlap so little that this average may be what gives it most of them, so they and the Sommerfeld coefficient are only rough.", "The crystal's relaxation began in space group R-3m with 18 atoms in the primitive cell, and didn't keep that symmetry.", "Through its 6 F, Zn shares corners with 6 Pd. Through its 6 F, each Pd shares corners with 2 Zn and 4 Pd (Pd–F–Pd 132 to 133°). That count leaves out Rb.", "The PdF₂ in the mixture lies 2 meV per atom below its usual form, which is in space group P4_2/mnm (COD 2310524).", "The magnetic order is undecided, since the lowest states are too close to rank with confidence.", "Against the structure on which the magnetic orders were first compared, the lowest one's relaxation strains the crystal by up to 3.3% and shifts atoms by up to 0.12 Å.", "Any gap is under 0.05 eV, as the valence and conduction bands touch or nearly do. They are at most 0.01 eV apart."]}, "run_times": {"relaxation_and_ground_state": ["The learned potential PET-MAD, first guess at the structure, which DFT may not use (18 atoms): 11 s on 4 vCPUs (AMD EPYC).", "r²SCAN single point, 3 runs (18 atoms): from 15 s (98 k-points, spin-polarised, light settings) to 26 s (3×3×3 k-mesh, spin-polarised) on 4 vCPUs, summing to 57 s.", "r²SCAN single point, 13 runs (spin-polarised): from 4 s (18 atoms, 128 k-points, light settings) to 2.0 min (36 atoms, 200 k-points) on 16 vCPUs, summing to 7.2 min.", "r²SCAN relaxation, 4 runs (spin-polarised): from 18 s (18 atoms, 5×5×5 k-mesh, 6 steps) to 4.3 min (36 atoms, 64 k-points, 13 steps) on 16 vCPUs, summing to 5.7 min.", "r²SCAN single point with band energies, 3 runs (36 atoms, 200 k-points, spin-polarised): from 39 s (bands at 43 k-points) to 4.4 min (bands at 148 k-points) on 16 vCPUs, summing to 7.2 min.", "Together these used 5.4 vCPU-hours."]}}